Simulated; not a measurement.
{"formula": "DyPt2Ge2", "space_group": "P4/nmm", "property": "surface energy and work function", "of": {"face": "(1 1 2)", "termination": "PtGe, with Dy2Pt2Ge2 at 0.62 Å beneath it as cut"}, "method": {"name": "r²SCAN on a slab", "program": "our DFT code", "known_error": "In our r²SCAN tests, work functions were 0.2 eV too low on average and up to 0.7 (37 faces of 16 crystals), and five elements' mean surface energies within 21% of measurement; compounds' are untested."}, "notes": ["The surface stress is rough: in our test on one face of a metal, it went from 0.8 to 1.9 N/m with the mesh and the thickness.", "The cut breaks 11.3 Dy–Ge (3.24 to 3.31 Å), 11.3 Dy–Pt (3.27 to 3.29 Å), 11.3 Pt–Ge (2.49 to 2.52 Å) and 2.8 Pt–Pt (3.02 Å) bonds per nm², for the two new faces together.", "The slab is bare and stoichiometric. A learned potential (PET-OMat) chose its cut and starting positions, from which r²SCAN relaxed it. A reconstruction may have been missed, and no other thickness was tried.", "The values leave out spin–orbit coupling.", "The remaining notes are on the crystal's structure and ground state.", "Dy is calculated as trivalent, with its 4f electrons held in the core, so their moment and levels are left out. Its PAW file is pslibrary's, regenerated with an added f projector that was set by agreement with VASP.", "The ground state's values with spin–orbit coupling are our DFT code's without it, plus the changes that VASP finds in r²SCAN, since our DFT code can't add it with our PAW files that hold 4f electrons in the core."], "structure": {"origin_choice": 2, "cell": {"a": 4.274, "c": 10.042}, "sites": [["Dy", "2c", 0.25, 0.25, 0.2485], ["Pt", "2a", 0.75, 0.25, 0], ["Pt", "2c", 0.25, 0.25, 0.6267], ["Ge", "2b", 0.75, 0.25, 0.5], ["Ge", "2c", 0.25, 0.25, 0.8669]], "relaxed_in": "r²SCAN", "starting_structure": "a calculated one from the Open Quantum Materials Database", "slab": {"atoms": 50, "thickness_A": 12.9, "surface_cell": {"a": 6.04, "b": 11.72, "gamma": 90.0}}}, "values": {"surface_energy_J_per_m2": 0.98, "work_function_eV": 4.27, "tensile_surface_stress_averaged_over_directions_N_per_m": 1.9, "outer_atoms_move_out_from_slab_middle_A": {"Ge": 0.01, "Pt": -0.38}}, "ground_state": {"method": "r²SCAN", "program": "our DFT code", "energy_above_hull_meV_per_atom": 16, "magnetic_order_without_4f_moments": "none"}, "notes_on_the_results": {"notes": ["The remaining notes are on the crystal's structure and ground state.", "The crystal lies 16 meV per atom above another structure of this formula, one built by analogy with a form of LaPt₂Ge₂, in space group P2_1/c."]}, "run_times": {"this_property": ["The learned potential PET-OMat, first guess at the structure, which DFT may not use (10 atoms): 11 s on 4 vCPUs (AMD EPYC).", "The learned potential PET-OMat, screening and relaxations of candidate slabs, 3 runs (at most 112 atoms): from 42 s (1 face) to 4.9 min (13 faces) on 16 vCPUs (AMD EPYC), summing to 6.5 min.", "Our DFT code, r²SCAN relaxation in a fixed cell, 4 runs (cell with vacuum): from 33 s (20 atoms, 81 k-points, 5 steps) to 3.2 min (50 atoms, 24 k-points, 7 steps) on 16 vCPUs (Intel Xeon), summing to 5.9 min.", "Our DFT code, r²SCAN single point, 7 runs: from 7 s (10 atoms, 1,183 k-points) to 90 s (50 atoms, 45 k-points, cell with vacuum) on 16 vCPUs, summing to 5.0 min.", "Together these used 4.6 vCPU-hours.", "These runs were for 4 cuts of its faces together."]}}